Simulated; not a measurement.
{"series": "Loss of vinyl from MH2(vinyl) as a radical, in the gas", "what_changes": "the central atom, M", "about": "These values are gathered from the members' own records, and the series may have further members that aren't given here. A pair of members is compared in the methods that have both. The methods disagree on it if two put it in opposite orders, each by more than any stated margin, and it's otherwise too close to tell if one is within that margin. Signs are counted likewise. A percentage is null where the mean size is within the margin. Agreement between methods doesn't show that they're right.", "quantities": [{"quantity": "the reaction's enthalpy at 298 K, in kJ/mol", "methods_and_checks": ["Single points, in Gaussian bases, on PBE0-D3(BJ) structures, with shared vibrational and spin–orbit terms. CCSD(T) is in a triple-zeta basis, with MP2's correction to quadruple zeta. A member may never have been made. The check that follows covers only the members that are marked as within it. On 36 measured main-group bond enthalpies (nearly all to H, halogens or alkyls, and none of them to Ga or In), ωB97M-V is off by a mean of 10 kJ/mol (3.1%), and passes the marks that were set beforehand."], "members": [{"member": "BH2(vinyl)", "ωB97M-V": 497.0, "PBE0-D3(BJ)": 481.8, "r²SCAN-D4": 461.4, "ωB97M(2)": 496.2, "CCSD(T)": 485.5}, {"member": "AlH2(vinyl)", "ωB97M-V": 390.1, "PBE0-D3(BJ)": 365.3, "r²SCAN-D4": 353.0, "ωB97M(2)": 388.4, "CCSD(T)": 380.8}, {"member": "GaH2(vinyl)", "ωB97M-V": 353.5, "PBE0-D3(BJ)": 342.9, "r²SCAN-D4": 329.5, "ωB97M(2)": 360.9, "CCSD(T)": 358.6}, {"member": "InH2(vinyl)", "ωB97M-V": 306.1, "PBE0-D3(BJ)": 292.2, "r²SCAN-D4": 275.9, "ωB97M(2)": 309.4, "CCSD(T)": 304.8}, {"member": "PH2(vinyl)", "ωB97M-V": 343.0, "PBE0-D3(BJ)": 332.3, "r²SCAN-D4": 312.5, "ωB97M(2)": 345.3, "CCSD(T)": 334.5}, {"member": "AsH2(vinyl)", "ωB97M-V": 296.6, "PBE0-D3(BJ)": 293.9, "r²SCAN-D4": 276.8, "ωB97M(2)": 306.2, "CCSD(T)": 297.9}, {"member": "SbH2(vinyl)", "ωB97M-V": 268.4, "PBE0-D3(BJ)": 264.4, "r²SCAN-D4": 247.3, "ωB97M(2)": 276.6, "CCSD(T)": 269.9}, {"member": "BiH2(vinyl)", "ωB97M-V": 232.0, "PBE0-D3(BJ)": 229.6, "r²SCAN-D4": 213.3, "ωB97M(2)": 239.5, "CCSD(T)": 235.0}], "agreement": {"margin": 4.0, "all methods": {"on_each_member's_sign": {"agree": 8, "disagree": 0}, "on_each_pair's_order": {"agree": 27, "disagree": 0, "too_close_to_tell": 1}}, "PBE0-D3(BJ) against ωB97M-V": {"on_each_member's_sign": {"agree": 8, "disagree": 0}, "on_each_pair's_order": {"agree": 27, "disagree": 0, "too_close_to_tell": 1}, "mean_difference": -10.5, "mean_absolute_difference_as_percent_of_the_mean_size": 3.1, "mean_absolute_difference_in_changes_between_members_as_percent_of_their_mean_size": 9.3}, "r²SCAN-D4 against ωB97M-V": {"on_each_member's_sign": {"agree": 8, "disagree": 0}, "on_each_pair's_order": {"agree": 27, "disagree": 0, "too_close_to_tell": 1}, "mean_difference": -27.1, "mean_absolute_difference_as_percent_of_the_mean_size": 8.1, "mean_absolute_difference_in_changes_between_members_as_percent_of_their_mean_size": 9.1}, "ωB97M(2) against ωB97M-V": {"on_each_member's_sign": {"agree": 8, "disagree": 0}, "on_each_pair's_order": {"agree": 27, "disagree": 0, "too_close_to_tell": 1}, "mean_difference": 4.47, "mean_absolute_difference_as_percent_of_the_mean_size": 1.5, "mean_absolute_difference_in_changes_between_members_as_percent_of_their_mean_size": 5.4}, "CCSD(T) against ωB97M-V": {"on_each_member's_sign": {"agree": 8, "disagree": 0}, "on_each_pair's_order": {"agree": 28, "disagree": 0}, "mean_difference": -2.46, "mean_absolute_difference_as_percent_of_the_mean_size": 1.5, "mean_absolute_difference_in_changes_between_members_as_percent_of_their_mean_size": 7.9}}}, {"quantity": "the length of the bond that breaks, in Å", "methods_and_checks": ["Relaxed in PBE0-D3(BJ), in the DFT code. On 33 measured gas-phase bond lengths, PBE0-D3(BJ) is off by a mean of 0.009 Å (0.5%), and passes the marks that were set beforehand."], "members": [{"member": "BH2(vinyl)", "PBE0-D3(BJ)": 1.534}, {"member": "AlH2(vinyl)", "PBE0-D3(BJ)": 1.937}, {"member": "GaH2(vinyl)", "PBE0-D3(BJ)": 1.938}, {"member": "InH2(vinyl)", "PBE0-D3(BJ)": 2.136}, {"member": "PH2(vinyl)", "PBE0-D3(BJ)": 1.823}, {"member": "AsH2(vinyl)", "PBE0-D3(BJ)": 1.943}, {"member": "SbH2(vinyl)", "PBE0-D3(BJ)": 2.136}, {"member": "BiH2(vinyl)", "PBE0-D3(BJ)": 2.228}]}]}